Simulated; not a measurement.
{"formula": "CaSO4", "space_group": "P6_422", "property": "elastic stiffness", "method": {"name": "r²SCAN, from the stresses under strains of about 1% with the atoms relaxed, at 0 K", "program": "dft", "known_error": "In our tests of r²SCAN on semiconductors and insulators without moments, the bulk modulus was typically 6% from the measured one (167 crystals), and the shear modulus 4%, mostly too high (57)."}, "notes": ["The constants are the independent ones, in Voigt's notation, with x along a and y in the plane of a and b.", "The first three moduli are a polycrystal's, as Hill's means of Reuss's and Voigt's bounds, and they give the sound speeds and the Debye temperature. The hydrostatic bulk modulus is a single crystal's, in the limit of zero pressure. The minimum conductivity is Cahill's estimate of what vibrations alone would carry in the same solid fully disordered, at high temperature, and isn't the crystal's.", "An elastically stable crystal can still have unstable vibrations.", "The remaining notes are on the crystal's structure and ground state.", "A real form can lie above another if it is made at high pressure or temperature. DFT can also misrank two forms, as r²SCAN puts rutile above anatase, and hcp Co above bcc.", "The gap in r²SCAN is typically 20 to 30% too narrow, by our tests."], "structure": {"cell": {"a": 6.987, "c": 6.28}, "sites": [["Ca", "3c", 0.5, 0, 0], ["S", "3d", 0.5, 0, 0.5], ["O", "12k", 0.1363, 0.4472, 0.6917]], "relaxed_in": "r²SCAN", "starting_structure": "a measured one from the Crystallography Open Database"}, "values": {"bulk_modulus_GPa": 66.1, "shear_modulus_GPa": 37.4, "young_modulus_GPa": 94.4, "poisson_ratio": 0.26, "elastically_stable": true, "elastic_constants_GPa": {"C11": 110, "C12": 38.5, "C13": 37.9, "C33": 152, "C44": 33.9}, "density_g_per_cm3": 2.55, "hydrostatic_bulk_modulus_GPa": 65.5, "bulk_modulus_bounds_GPa": [65.5, 66.7], "shear_modulus_bounds_GPa": [37.0, 37.9], "universal_anisotropy_index": 0.14, "bulk_over_shear_modulus": 1.77, "young_moduli_along_x_y_z_GPa": [92.1, 92.1, 132], "linear_compressibilities_along_x_y_z_per_TPa": [5.79, 5.79, 3.7], "longitudinal_sound_speed_km_per_s": 6.74, "transverse_sound_speed_km_per_s": 3.83, "mean_sound_speed_km_per_s": 4.25, "debye_temperature_K": 517, "minimum_lattice_thermal_conductivity_W_per_m_K": 1.3}, "measured": ["Measured on CaSO4 (anhydrite, Cmcm): Poisson's ratio 0.27 (isotropic polycrystalline average).", "Measured on CaSO4 (anhydrite, Cmcm): Poisson's ratio 0.28 (isotropic polycrystalline average).", "Measured on CaSO4 (anhydrite, Cmcm): Young's modulus 79 GPa.", "Measured on CaSO4 (anhydrite, Cmcm): Young's modulus 87 GPa.", "Measured on CaSO4 (orthorhombic, Cmcm): bulk modulus 52.2 GPa (single crystal, 298 K, Reuss value from single-crystal elastic constants).", "Measured on CaSO4 (anhydrite, Cmcm): bulk modulus 56.1 GPa.", "Measured on CaSO4 (anhydrite, Cmcm): bulk modulus 54 GPa.", "Measured: density 2.61 g/cm³ (soluble anhydrite, 298 K).", "Measured: density 2558 kg/m³ (γ (soluble anhydrite), hexagonal, may retain under 0.05 H2O, X-ray density).", "Measured: density 2.57 g/cm³ (anhydrite III, hexagonal).", "Measured on CaSO4 (anhydrite, Cmcm): longitudinal speed of sound 5.64 km/s (isotropic polycrystal average).", "Measured on CaSO4 (anhydrite, Cmcm): longitudinal speed of sound 6.15 km/s.", "Measured on CaSO4 (Cmcm): shear modulus 29.3 GPa (295 K, Voigt-Reuss-Hill average of measured elastic constants).", "Measured on CaSO4 (anhydrite, Cmcm): shear modulus 29.1 GPa.", "Measured on CaSO4 (anhydrite, Cmcm): shear modulus 29.3 GPa (single crystal, 298 K, isotropic average).", "Measured on CaSO4 (anhydrite, Cmcm): transverse speed of sound 3.13 km/s (isotropic polycrystalline average).", "Measured on CaSO4 (anhydrite, Cmcm): transverse speed of sound 3.126 km/s."], "ground_state": {"method": "r²SCAN", "program": "dft", "energy_above_hull_meV_per_atom": 13, "magnetic_order": "none"}, "notes_on_the_results": {"notes": ["The remaining notes are on the crystal's structure and ground state.", "The crystal's relaxation began in space group C222 with 18 atoms in the primitive cell, and ended within 0.03 Å of the higher symmetry of space group P6_422.", "The crystal lies 13 meV per atom above another structure of this formula, a measured one (COD 9017811) in space group Cmcm."]}, "run_times": {"this_property": ["r²SCAN relaxation in a fixed cell for the elastic constants, 5 runs (18 atoms, 5×5×5 k-mesh): from 8 s (1 step) to 32 s (6 steps) on 16 vCPUs (AMD EPYC), summing to 95 s."]}}